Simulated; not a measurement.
{"formula": "Y2SiI2", "space_group": "R-3m", "property": "refractive index and optical absorption", "method": {"name": "r²SCAN+rVV10 by independent particles, moved to HSE06's gap, without excitons, local fields, phonons or spin–orbit coupling", "program": "dft", "known_error": "In our tests on 54 crystals with direct gaps over 1.2 eV, it missed the refractive index measured below the gap by 3% on average, while Abbe numbers were about a quarter too high, and absorption near the edge was often only half the measured."}, "notes": ["Local fields would lower the index and the absorption most for light polarised perpendicular to its layers. In our tests on four layered semiconductors, that index less the one within the layers was 0.2 to 0.6 too high, so a large birefringence may be half the real one, and a small one many times too small or of the wrong sign. If p, d or f levels of I form a band edge, spin–orbit coupling mixes them, which can shrink the spread between polarisations.", "Coordinates of k are in the reciprocal axes of the conventional cell."], "caution": "The crystal's structure or ground state is in some doubt; see the notes after the results.", "structure": {"cell": {"a": 4.203, "c": 31.662}, "sites": [["Y", "6c", 0, 0, 0.3824], ["Si", "3a", 0, 0, 0], ["I", "6c", 0, 0, 0.221]], "relaxed_in": "r²SCAN+rVV10", "starting_structure": "a calculated one, made by putting other elements into a structure from the Materials Project or the Crystallography Open Database and relaxing it with the learned potential PET-OMat"}, "values": {"refractive_index_at_long_wavelengths": 3.38, "electronic_permittivity": 11.6, "refractive_index_at_589_nm": 2.34, "refractive_index_at_589_nm_by_polarisation": {"across c": 1.86, "along c": 3.3}, "birefringence_at_long_wavelengths": 0.885, "birefringence_at_589_nm": 1.441, "abbe_number": null, "onset_of_direct_absorption_at_1_per_μm_eV": 0.9, "onset_above_band_gap_eV": 0.45, "onset_of_direct_absorption_at_10_per_μm_eV": 0.95, "direct_absorption_at_589_nm_per_μm": 31, "efficiency_of_an_ideal_solar_cell_0.5_μm_thick_by_direct_absorption_percent": 9.6}, "ground_state": {"method": "r²SCAN+rVV10", "program": "dft", "energy_above_hull_meV_per_atom": 0, "magnetic_order": "none"}, "notes_on_the_results": {"notes": ["Every transition is moved up by 0.26 eV, which makes the least direct gap 0.90 eV, as in HSE06. The band gap in HSE06 is 0.46 eV, and without phonons nothing is absorbed between the two.", "The transition across r²SCAN+rVV10's least direct gap, at the zone-boundary point k = (0.5, 0, 0.5), is allowed: its Kane energy 2|p|²/m is 1.42 eV, as a mean over polarisations (2.1 across c and 0.00 along c).", "Some polarisation reaches 1 per μm at 0.90 eV, and at 1.45 eV all of them do, a spread of 0.55 eV. By axis, it is first reached at 0.90 eV across c and 1.45 eV along c.", "Up to 8 eV, the mean ε₂, smoothed by 0.1 eV, has peaks of 13 at 1.1 eV, 7.4 at 4.4 eV and 8.9 at 6.1 eV.", "Light of 589 nm lies above the direct gap, so the index there is the real part of a complex one, which we haven't tested and which can change fast with the wavelength. The mean index doesn't rise from 656 nm to 486, where it is 2.85 and 2.10, so it has no Abbe number.", "The mean indices, the absorption, its onsets and the efficiency are from n and k averaged over the three principal polarisations, whose permittivities are the eigenvalues of the complex tensor. The electronic permittivity is the mean of those eigenvalues in the static limit, and so needn't be the mean index squared. At 589 nm the three polarisations have indices of 1.86, 1.86 and 3.30, and coefficients 4πk/λ of 41, 41 and 12 per μm. Where the polarisations differ much, a real film or powder can be far from their mean, depending on its grains' size and orientation. Strong transitions at lower photon energies push at least one polarisation's ε₁ near or below zero there. Local fields and those transitions' lifetimes would move and weaken that resonance, so the values at this wavelength are only rough.", "Sunlight (AM1.5G) offers 66.8 mA/cm² above the band gap of 0.46 eV, of which a film 500 nm thick on a mirror, with no reflection at its front, absorbs 52.1 by direct transitions. With only the radiative loss of a perfect absorber with that gap, a film's efficiency would be 9.6%.", "Spin–orbit coupling, which is left out, narrows the band gap by 0.09 eV, but hardly changes the least direct one.", "The onsets share the error of HSE06's gap. In our tests on 27 semiconductors to which it gave under 1 eV, HSE06 missed the measured gap by 0.2 eV on average.", "The remaining notes are on the crystal's structure and ground state.", "In r²SCAN+rVV10, a gap as narrow as this crystal's is often half the real one, or less."]}, "run_times": {"this_property": ["HSE06 single point with band energies, 2 runs (5 atoms, 100 k-points): 10 s (bands at 2 k-points) and 16 s (bands at 6 k-points) on 16 vCPUs.", "r²SCAN+rVV10 single point with independent-particle optics (5 atoms, 242 k-points, 121-point k-mesh for the optics, 69 bands, k·p interpolation between the k-points): 52 s on 4 vCPUs (Intel Xeon).", "r²SCAN+rVV10 single point with independent-particle optics (5 atoms, 242 k-points, 1 k-point for the optics, 19 empty bands): 25 s on 4 vCPUs (Intel Xeon).", "Together these used 12 vCPU-minutes."]}}